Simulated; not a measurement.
{"formula": "Cu2ZnSnSe4", "space_group": "I-4", "property": "point defect", "of": {"defect": "Sb on Sn's site"}, "method": {"name": "HSE06 supercell at one k-point, with the atoms relaxed from where r²SCAN left them after a search in PBEsol, and corrected for its size, with r²SCAN's changes of energy in a larger supercell of 96 atoms", "program": "VASP 6.6.1, with our DFT code for the band gap and the permittivities, and pydefect 0.10.1 for the correction", "known_error": "Twenty donors' levels were 0.13 eV from measured ones on average, but the eight deeper than 0.1 eV were 0.3 off and the worst 1.2; those tests had no larger supercell, no relaxation in the hybrid and no host whose gap r²SCAN closes."}, "notes": ["Only the nearest neighbours are listed, so longer bonds may be left out.", "The values leave out spin–orbit coupling.", "The remaining notes are on the crystal's structure and ground state.", "r²SCAN puts Cu's and Ag's filled d levels too high, so such a compound's gap is typically 0.6 to 1.1 eV too narrow, and can close."], "caution": "Some of these results are doubtful; see the notes after them.", "values": {"host_band_gap_eV": 0.99, "stable_charges": [1, 0, -1], "transition_levels": [{"charges": "+1/0", "above_valence_band_eV": 0.57, "below_conduction_band_eV": 0.42}, {"charges": "0/-1", "above_valence_band_eV": 0.98, "below_conduction_band_eV": 0.01}], "capture_of_a_carrier": {"charge_before": 0, "captures": "hole", "zero_phonon_line_eV": 0.57, "relaxation_energy_eV": 0.22, "mean_phonon_energy_meV": 20, "huang_rhys_factor": 11.1, "classical_barrier_to_nonradiative_capture_eV": 0.13, "emission_peak_if_radiative_eV": 0.35, "emission_width_at_300_K_eV": 0.26}}, "structure": {"cell": {"a": 5.699, "c": 11.383}, "sites": [["Cu", "2a", 0, 0, 0], ["Cu", "2c", 0, 0.5, 0.25], ["Zn", "2b", 0, 0, 0.5], ["Sn", "2d", 0, 0.5, 0.75], ["Se", "8g", 0.2332, 0.2591, 0.1201]], "relaxed_in": "r²SCAN", "starting_structure": "a calculated one from the Materials Project"}, "ground_state": {"method": "r²SCAN", "program": "our DFT code", "energy_above_hull_meV_per_atom": 6, "magnetic_order": "none"}, "notes_on_the_results": {"notes": ["Charges from +1 to −1 were calculated, in a supercell of 48 atoms whose images lie 10.7 Å apart. There, at one mean-value k-point, away from Γ, VASP relaxed seven defect structures with PBEsol, and then, with r²SCAN, the best at each charge that the defect held. A relaxation stops, often at its first step in the second functional, once it is predicted to gain under 4 meV more in the first or 8 meV in the second, and that gain is counted. One that runs out of steps may have up to 50 meV left. The size correction (after Kumagai and Oba) uses a static permittivity of 13.8 to 13.9 by axis, from our DFT code's perturbation theory with r²SCAN. That functional gives this crystal a direct gap of only 0.07 eV, so the permittivity is a rough one, from a coarse k-mesh that avoids the points of high symmetry.", "VASP then relaxed the perfect cell and three of the defect's structures in HSE06, on the same lattice. The perfect cell's atoms moved by up to 0.03 Å, which gained 0.13 eV, and the defect's structures were given the same moves beforehand. The valence-band top is the perfect cell's highest level, moved by r²SCAN's step from its k-point to the true top. The gap of 0.99 eV is HSE06's by our DFT code on r²SCAN's structure, plus the 0.21 eV by which relaxing widened it at the cell's k-point.", "With r²SCAN, VASP also relaxed the states that are stable or nearly so in a larger supercell, of 96 atoms whose images lie 13.4 Å apart, and corrected them likewise. That changed their energies by 0.00 eV at +1, 0.00 eV at 0 and +0.01 eV at −1. HSE06 wasn't run in that cell, and its energies at those charges are given the same changes.", "As the Fermi level rises through the gap, the defect's charge goes from +1 to 0, then −1. (+1/0) lies 0.57 eV above the valence-band top and 0.42 eV below the conduction-band bottom. (0/−1) lies 0.98 eV above the valence-band top and 0.01 eV below the conduction-band bottom.", "Counting from the valence-band top, the study from r²SCAN's energies, in HSE06's gap of 0.78 eV on r²SCAN's structure, has (+1/0) at 0.50 eV.", "At a charge of +1, it has 4 Se at 2.54 Å, where Sn had 4 Se at 2.56 Å. At a charge of 0, with one unpaired electron and 74% of the atoms' spin on four Se and one Sb, it has 4 Se at 2.64 Å, where Sn had 4 Se at 2.56 Å. At a charge of −1, it has 4 Se at 2.70 to 2.73 Å, where Sn had 4 Se at 2.56 Å.", "The defect's own relaxation in HSE06 gained 0.04 eV at +1, 0.00 eV at 0 and 0.02 eV at −1.", "At a charge of 0 the defect can capture a hole from the valence-band top, which frees 0.57 eV. The atoms then move, by 2.2 amu^½ Å in mass-weighted distance, and give 0.22 eV to phonons, so the emission peaks at 0.35 eV. Of that relaxation, 0.03 eV is the correction for the cell's size, mostly for the ions' polarisation beyond it. The motion and its forces are only those within the cell. By the forces that set off that motion, the phonons' mean energy is 20 meV, and so the Huang–Rhys factor is 11. That makes the band 0.16 eV wide at half its height in the cold, and 0.26 eV at 300 K. The two states' parabolas cross 0.13 eV up, which is the classical barrier to capture without light. Any error in HSE06's gap passes into these energies. Stiff modes rule the phonons' mean energy, so the Huang–Rhys factor is a lower bound. In our one test, HSE06 put the emission of C in GaN 0.6 eV too low.", "Not every starting structure settled in the search for a distortion that traps an electron at a charge of +1, so a lower state at a charge of 0 may have been missed.", "The level (0/−1) lies so near the conduction-band bottom that the charge −1 may not be stable."]}, "run_times": {"this_property": ["Our DFT code, r²SCAN single point (8 atoms, 4×4×4 k-mesh): 9 s on 4 vCPUs (AMD EPYC).", "Our DFT code, HSE06 single point with band energies, 2 runs (8 atoms, 75 k-points): 54 s (bands at 1 k-point) and 71 s (bands at 3 k-points) on 16 vCPUs (AMD EPYC).", "Our DFT code, HSE06 single point (8 atoms, 75 k-points): 39 s on 16 vCPUs (AMD EPYC).", "Our DFT code, r²SCAN single point with band energies (8 atoms, 5×5×5 k-mesh, bands at 4 k-points): 10 s on 4 vCPUs (AMD EPYC).", "Our DFT code, r²SCAN DFPT permittivity and Born charges with their ground state (8 atoms, 4×4×4 k-mesh): 3.3 min on 16 vCPUs (AMD EPYC).", "Our DFT code, r²SCAN DFPT Γ-point phonons with their ground state (8 atoms, 4×4×4 k-mesh): 13 min on 16 vCPUs (AMD EPYC).", "pydefect, finite-size charge corrections, 12 runs: 2 to 4 s each on 4 vCPUs, summing to 27 s.", "Its runs, timed or not, include those on the perfect crystal, and the semilocal search for the defect's structures."]}}